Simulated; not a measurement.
{"formula": "Co7Pt", "space_group": "Fm-3m", "property": "phonon-limited electrical resistivity", "method": {"name": "Harmonic phonons and their coupling to each spin's electrons by linear response in PBEsol, without spin–orbit coupling, and then the Boltzmann equation with the spins held in the ground state's order, whose result our own script scales to the converged plasma energies", "program": "dft", "known_error": "It leaves out magnons and disorder of the spins, and in our tests it gave 0.24 to 0.79 times the measured resistivities of seven magnets that are ordered at 300 K, and Fe's current a polarisation of 21%, against 77% measured in a film (arXiv:2412.20531)."}, "notes": ["Its metals are perfectly ordered here, and a real alloy of them may not be. The resistivity is the ordered model's. Scattering by disorder is left out, and can far outweigh the phonons', so the disordered alloy's may be many times higher.", "The mesh of phonons stands for a supercell 12 Å wide.", "The current is shared between the spins by Ziman's formula, as if only phonons scattered, and no collision flipped a spin.", "Magnons and disorder of the spins are left out. They add to the resistivity and mix the two spins' currents, the more so the nearer the ordering temperature is, which isn't calculated here. Spin–orbit coupling, which mixes the spins, is left out too, and may matter with Pt.", "A magnet's phonons are interpolated plainly, with no correction from the mesh for the Fermi surface, which can put λ a fifth or more off.", "These numbers are for spins that are held in order, which can itself make directions differ. If the real crystal orders only below 300 K, or not at all, then at 300 K its current isn't polarised, and any disordered moments may scatter more than the phonons do.", "It's in PBEsol since we don't run r²SCAN's linear response on magnets.", "The remaining notes are on the crystal's structure and ground state.", "r²SCAN puts the magnetic metals Cr, Fe and Co too low in energy beside many of their compounds, so one that has been made can seem unstable, most of all where that element is among its competing phases.", "r²SCAN can give a metal moments that are too large, or that the real one lacks, and can choose the wrong order."], "caution": "Some of these results are doubtful; see the notes after them.", "structure": {"cell": {"a": 7.182}, "sites": [["Co", "4a", 0, 0, 0], ["Co", "24d", 0, 0.25, 0.25], ["Pt", "4b", 0.5, 0.5, 0.5]], "relaxed_in": "r²SCAN", "starting_structure": "a calculated one from the Alexandria database"}, "values": {"resistivity_300K_microohm_cm": 4.0, "current_weighted_mean_free_path_300K_nm": 42, "currents_spin_polarisation_towards_the_majority_percent": 90, "carriers_by_spin": {"majority": {"plasma_energy_eV": 4.5, "states_at_fermi_level_per_eV_per_atom": 0.15, "electron_phonon_coupling_lambda": 0.084, "transport_electron_phonon_coupling": 0.083}, "minority": {"plasma_energy_eV": 4.2, "states_at_fermi_level_per_eV_per_atom": 1.21, "electron_phonon_coupling_lambda": 1.01, "transport_electron_phonon_coupling": 1.3}}}, "ground_state": {"method": "r²SCAN", "program": "dft", "energy_above_hull_meV_per_atom": 49, "magnetic_order": "ferromagnetic"}, "notes_on_the_results": {"notes": ["The values aren't for the structure given, but for the one to which it relaxes again in PBEsol, where its volume is 3.7% smaller. The moments within its atoms' spheres are 15% below the ground state's, and its net moment is 11.95 μB per formula unit, against the ground state's 13.81.", "Any mean free path isn't scaled to the converged plasma energies, and its convergence wasn't checked. With an eighth of the points on the mesh for the Fermi surface, the resistivity differs by 3%. For any spin that carries much of the current, the full mesh's density of states is within 3% of the converged one. The phonons' own mesh wasn't refined. At q = (0.5, 0.5, 0.5) in the reciprocal axes of the cell that is given, where a distortion would double the primitive cell, the phonons are merely interpolated, so an instability there could be missed."]}, "run_times": {"this_property": ["PBEsol single point, 2 runs (8 atoms, spin-polarised): 9 s (5×5×5 k-mesh) and 23 s (1,024 k-points) on 4 vCPUs (Intel Xeon).", "PBEsol relaxation (8 atoms, 432 k-points, spin-polarised, 5 steps): 14 s on 4 vCPUs (Intel Xeon).", "PBEsol DFPT electron–phonon coupling with its ground state and Boltzmann resistivity (8 atoms, 432 k-points, 16-point q-mesh, 8,192-point fine k- and q-mesh, spin-polarised): 33 min on 60 vCPUs (Intel Xeon).", "Together these used 33 vCPU-hours."]}}